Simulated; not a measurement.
{"material": "Ni(111) on AlN(10−10) (wurtzite structure)", "family": "metal films on covalent crystals", "design": {"metal": "Ni(111)", "substrate": "AlN(10-10)"}, "interface": "Ni(111) on AlN(10−10) (wurtzite structure)", "metal_structure": "fcc", "model": "A clean film on a clean face, at 0 K. It is strained to a common cell with at least six of its atoms to a layer, and never to a smaller one or a multiple of that, even where the two lattices match, so it usually meets the face at many different sites. The work of adhesion is the work to part them, or twice the metal's surface energy if that is less. The contact angle follows from it by the Young–Dupré equation.", "method": "r²SCAN+rVV10 with PAW at 450 eV, in the DFT code. The learned potential PET-MAD searched for the face's reconstruction and the film's placing, and DFT relaxed the lowest that it found, with the ceramic's lower half held and the film's outer layers rigid. There is no dipole correction. Each material's crystal and surface energy, and an insulator's band edges, were calculated once beforehand, and aren't among this design's timed runs.", "check_against_measurements": {"summary": "This method failed its check. The work of adhesion was compared with published wetting, mostly read at second hand. Nearly all is of liquid drops, whose works were divided by 0.78, the median ratio of the liquids' measured tensions to the calculated surface energies. On 27 pairs, changes were 0.65 J/m² off, where 0.45 was allowed and predicting none gives 0.61, and the values were 0.7 J/m² too high on average, perhaps because the measured faces were oxidised. Changes of metal on one crystal were 0.44 off, against 0.70, and changes of crystal 0.92, against 0.36. The angle was not scored, and the height and the barrier are unchecked. Only six of the listed crystals were compared, and no film of Sb, Bi or a compound.", "properties": {}}, "warnings": ["The pair was screened for reactions by a potential with no spin, which can miss this metal's."], "work_of_adhesion_J_per_m2": 2.53, "work_to_part_J_per_m2": 2.53, "work_to_part_before_sides_relax_J_per_m2": 3.22, "work_to_part_by_PET_MAD_J_per_m2": 2.29, "given_back_as_sides_relax_J_per_m2": {"film": 0.21, "ceramic": 0.48}, "contact_angle_degrees": 89, "metal_surface_energy_J_per_m2": 2.47, "ceramic_surface_energy_mean_of_both_faces_J_per_m2": 2.61, "first_layer_above_highest_ceramic_atom_angstrom": 1.95, "first_layer_to_nearest_ceramic_atom": {"Ni–Al": {"least_angstrom": 2.3, "mean_angstrom": 2.61, "film_atoms": 12, "film_atoms_near_the_least": 8, "near_means_within_angstrom": 0.35}, "Ni–N": {"least_angstrom": 1.99, "mean_angstrom": 2.56, "film_atoms": 12, "film_atoms_near_the_least": 6, "near_means_within_angstrom": 0.35}}, "in_the_top_angstrom_of_a_cell_of_the_bare_face": "2 N and 2 Al", "area_angstrom2": 61.7, "film_principal_strains": [0.0144, -0.0255], "angle_as_laid_between_film_shortest_in_plane_bond_and_face_shortest_repeat_degrees": 31.0, "k_mesh": [5, 2, 1], "electron_barrier_with_HSE06_edges_eV": 3.17, "ceramic_HSE06_gap_on_its_mesh_eV": 5.63, "barrier_range_over_the_middle_atoms_eV": 0.46, "barrier_definition": "The bulk's HSE06 conduction edge, lined up on the electrostatic potential at the slab's middle atoms, less the slab's r²SCAN+rVV10 Fermi level. The range is the span of those atoms' line-ups. That span is between single sites of a thin, relaxed slab, and isn't the mean's error. In 173 test designs the innermost atoms alone moved the mean by at most about 0.25 eV.", "bulk_HSE06_and_r2SCAN_edges_seconds_on_16_CPUs": 20, "structure_relaxed_by_PET_MAD": {"cell_angstrom": [[0.0, 4.973, 0.0], [-12.412, 0.0, 0.0], [0.0, 0.0, 27.924]], "elements": ["Al", "Al", "Al", "Al", "N", "N", "N", "N", "Al", "Al", "Al", "Al", "N", "N", "N", "N", "Al", "Al", "Al", "Al", "N", "N", "N", "N", "Al", "Al", "Al", "Al", "N", "N", "N", "N", "Al", "Al", "Al", "Al", "N", "N", "N", "N", "Al", "Al", "Al", "Al", "N", "N", "N", "N", "Al", "Al", "Al", "Al", "N", "N", "N", "N", "Al", "Al", "Al", "Al", "N", "N", "N", "N", "Ni", "Ni", "Ni", "Ni", "Ni", "Ni", "Ni", "Ni", "Ni", "Ni", "Ni", "Ni", "Ni", "Ni", "Ni", "Ni", "Ni", "Ni", "Ni", "Ni", "Ni", "Ni", "Ni", "Ni", "Ni", "Ni", "Ni", "Ni", "Ni", "Ni", "Ni", "Ni", "Ni", "Ni", "Ni", "Ni", "Ni", "Ni", "Ni", "Ni", "Ni", "Ni", "Ni", "Ni", "Ni", "Ni", "Ni", "Ni"], "positions_angstrom": [[-9.308, 0.126, 5.695], [-6.206, 0.126, 5.695], [-3.103, 0.126, 5.695], [-12.412, 0.126, 5.695], [-9.309, 1.876, 5.5], [-6.206, 1.876, 5.5], [-3.103, 1.876, 5.5], [0.0, 1.876, 5.5], [-7.757, 2.459, 6.265], [-4.654, 2.459, 6.265], [-1.551, 2.459, 6.265], [-10.86, 2.459, 6.265], [-7.757, 4.358, 6.333], [-4.654, 4.358, 6.333], [-1.551, 4.358, 6.333], [-10.86, 4.358, 6.333], [-7.757, 0.015, 8.169], [-4.654, 0.015, 8.169], [-1.551, 0.015, 8.169], [-10.86, 0.015, 8.169], [-7.757, 1.901, 8.143], [-4.654, 1.901, 8.143], [-1.552, 1.901, 8.143], [-10.86, 1.901, 8.143], [-9.309, 2.483, 9.022], [-6.206, 2.483, 9.022], [-3.103, 2.483, 9.022], [0.0, 2.483, 9.022], [-9.309, 4.38, 9.022], [-6.206, 4.38, 9.022], [-3.103, 4.38, 9.022], [0.0, 4.38, 9.022], [-9.306, 4.968, 10.838], [-6.205, 4.976, 10.829], [-3.1, 4.979, 10.84], [0.005, 4.977, 10.829], [-9.305, 1.893, 10.821], [-6.202, 1.898, 10.814], [-3.1, 1.905, 10.824], [0.004, 1.898, 10.814], [-7.751, 2.482, 11.695], [-4.657, 2.498, 11.69], [-1.541, 2.5, 11.687], [-10.859, 2.482, 11.694], [-7.746, 4.375, 11.741], [-4.661, 4.392, 11.744], [-1.538, 4.393, 11.741], [-10.865, 4.376, 11.743], [-7.75, 4.949, 13.557], [-4.662, 4.997, 13.552], [-1.531, 4.999, 13.55], [-10.853, 4.949, 13.559], [-7.735, 1.858, 13.479], [-4.66, 1.904, 13.483], [-1.533, 1.906, 13.478], [-10.869, 1.858, 13.478], [-9.303, 2.43, 14.346], [-6.204, 2.467, 14.383], [-3.097, 2.514, 14.334], [-12.4, 2.467, 14.378], [-9.301, 4.304, 14.368], [-6.196, 4.378, 14.514], [-3.095, 4.408, 14.364], [0.004, 4.381, 14.512], [-3.043, 0.072, 16.2], [-3.036, 2.59, 16.617], [-5.085, 1.395, 16.46], [-7.105, 0.134, 16.271], [-5.137, 3.853, 16.339], [-7.219, 2.576, 16.547], [-9.243, 1.356, 16.51], [-11.371, 0.122, 16.294], [-9.245, 3.929, 16.286], [-11.278, 2.57, 16.533], [-0.987, 1.393, 16.467], [-0.927, 3.848, 16.327], [-1.624, 0.096, 18.398], [-1.578, 2.62, 18.449], [-3.666, 1.319, 18.445], [-5.753, 0.114, 18.419], [-3.703, 3.874, 18.427], [-5.733, 2.609, 18.441], [-7.803, 1.318, 18.439], [-9.913, 0.093, 18.411], [-7.824, 3.874, 18.416], [-9.846, 2.616, 18.44], [-11.947, 1.336, 18.437], [-11.951, 3.85, 18.433], [-0.176, 0.111, 20.422], [-0.176, 2.598, 20.422], [-2.245, 1.354, 20.422], [-4.314, 0.111, 20.422], [-2.245, 3.841, 20.422], [-4.314, 2.598, 20.422], [-6.382, 1.354, 20.422], [-8.451, 0.111, 20.422], [-6.382, 3.841, 20.422], [-8.451, 2.598, 20.422], [-10.519, 1.354, 20.422], [-10.519, 3.841, 20.422], [-2.934, 0.111, 22.424], [-2.934, 2.598, 22.424], [-5.003, 1.354, 22.424], [-7.072, 0.111, 22.424], [-5.003, 3.841, 22.424], [-7.072, 2.598, 22.424], [-9.14, 1.354, 22.424], [-11.209, 0.111, 22.424], [-9.14, 3.841, 22.424], [-11.209, 2.598, 22.424], [-0.866, 1.354, 22.424], [-0.866, 3.841, 22.424]]}, "structure_relaxed_by_DFT": {"cell_angstrom": [[0.0, 4.973, 0.0], [-12.412, 0.0, 0.0], [0.0, 0.0, 27.924]], "elements": ["Al", "Al", "Al", "Al", "N", "N", "N", "N", "Al", "Al", "Al", "Al", "N", "N", "N", "N", "Al", "Al", "Al", "Al", "N", "N", "N", "N", "Al", "Al", "Al", "Al", "N", "N", "N", "N", "Al", "Al", "Al", "Al", "N", "N", "N", "N", "Al", "Al", "Al", "Al", "N", "N", "N", "N", "Al", "Al", "Al", "Al", "N", "N", "N", "N", "Al", "Al", "Al", "Al", "N", "N", "N", "N", "Ni", "Ni", "Ni", "Ni", "Ni", "Ni", "Ni", "Ni", "Ni", "Ni", "Ni", "Ni", "Ni", "Ni", "Ni", "Ni", "Ni", "Ni", "Ni", "Ni", "Ni", "Ni", "Ni", "Ni", "Ni", "Ni", "Ni", "Ni", "Ni", "Ni", "Ni", "Ni", "Ni", "Ni", "Ni", "Ni", "Ni", "Ni", "Ni", "Ni", "Ni", "Ni", "Ni", "Ni", "Ni", "Ni", "Ni", "Ni"], "positions_angstrom": [[-9.308, 0.126, 5.695], [-6.206, 0.126, 5.695], [-3.103, 0.126, 5.695], [-12.412, 0.126, 5.695], [-9.309, 1.876, 5.5], [-6.206, 1.876, 5.5], [-3.103, 1.876, 5.5], [0.0, 1.876, 5.5], [-7.757, 2.459, 6.265], [-4.654, 2.459, 6.265], [-1.551, 2.459, 6.265], [-10.86, 2.459, 6.265], [-7.757, 4.358, 6.333], [-4.654, 4.358, 6.333], [-1.551, 4.358, 6.333], [-10.86, 4.358, 6.333], [-7.757, 0.015, 8.169], [-4.654, 0.015, 8.169], [-1.551, 0.015, 8.169], [-10.86, 0.015, 8.169], [-7.757, 1.901, 8.143], [-4.654, 1.901, 8.143], [-1.552, 1.901, 8.143], [-10.86, 1.901, 8.143], [-9.309, 2.483, 9.022], [-6.206, 2.483, 9.022], [-3.103, 2.483, 9.022], [0.0, 2.483, 9.022], [-9.309, 4.38, 9.022], [-6.206, 4.38, 9.022], [-3.103, 4.38, 9.022], [0.0, 4.38, 9.022], [-9.302, 4.964, 10.836], [-6.201, 4.972, 10.827], [-3.097, 4.976, 10.838], [0.007, 4.973, 10.827], [-9.302, 1.888, 10.818], [-6.199, 1.894, 10.815], [-3.097, 1.902, 10.825], [0.006, 1.894, 10.814], [-7.749, 2.475, 11.695], [-4.654, 2.494, 11.696], [-1.539, 2.494, 11.696], [-10.855, 2.476, 11.694], [-7.744, 4.369, 11.729], [-4.656, 4.388, 11.732], [-1.536, 4.389, 11.732], [-10.86, 4.37, 11.728], [-7.742, 4.934, 13.55], [-4.654, 4.987, 13.548], [-1.525, 4.989, 13.548], [-10.848, 4.934, 13.549], [-7.735, 1.847, 13.469], [-4.654, 1.897, 13.483], [-1.528, 1.899, 13.482], [-10.859, 1.848, 13.468], [-9.297, 2.421, 14.351], [-6.206, 2.462, 14.379], [-3.092, 2.51, 14.346], [-12.386, 2.468, 14.375], [-9.294, 4.288, 14.35], [-6.186, 4.363, 14.48], [-3.088, 4.397, 14.351], [0.012, 4.368, 14.478], [-3.049, 0.085, 16.228], [-3.044, 2.599, 16.639], [-5.087, 1.415, 16.5], [-7.119, 0.133, 16.307], [-5.143, 3.871, 16.356], [-7.216, 2.576, 16.578], [-9.248, 1.37, 16.544], [-11.378, 0.12, 16.325], [-9.252, 3.934, 16.311], [-11.28, 2.57, 16.56], [-0.992, 1.416, 16.513], [-0.938, 3.86, 16.359], [-1.634, 0.11, 18.428], [-1.605, 2.627, 18.489], [-3.69, 1.332, 18.48], [-5.762, 0.125, 18.456], [-3.713, 3.878, 18.46], [-5.755, 2.618, 18.473], [-7.826, 1.333, 18.482], [-9.919, 0.109, 18.442], [-7.836, 3.876, 18.448], [-9.874, 2.627, 18.476], [-11.967, 1.348, 18.472], [-11.963, 3.855, 18.469], [-0.206, 0.121, 20.471], [-0.206, 2.608, 20.471], [-2.274, 1.364, 20.471], [-4.343, 0.121, 20.471], [-2.274, 3.851, 20.471], [-4.343, 2.608, 20.471], [-6.411, 1.364, 20.471], [-8.48, 0.121, 20.471], [-6.411, 3.851, 20.471], [-8.48, 2.608, 20.471], [-10.549, 1.364, 20.471], [-10.549, 3.851, 20.471], [-2.964, 0.121, 22.473], [-2.964, 2.608, 22.473], [-5.032, 1.364, 22.473], [-7.101, 0.121, 22.473], [-5.032, 3.851, 22.473], [-7.101, 2.608, 22.473], [-9.17, 1.364, 22.473], [-11.238, 0.121, 22.473], [-9.17, 3.851, 22.473], [-11.238, 2.608, 22.473], [-0.895, 1.364, 22.473], [-0.895, 3.851, 22.473]]}, "run_times": ["search of a film's placings with PET-MAD (112 atoms): 48 s on 16 vCPUs (Intel Xeon).", "r²SCAN+rVV10 relaxation of a slab (112 atoms): 313 s on 60 vCPUs (AMD EPYC).", "r²SCAN+rVV10 relaxation of a slab, 4 runs (48 to 64 atoms): 31 to 338 s each on 16 vCPUs (AMD EPYC).", "r²SCAN+rVV10 levels of a slab (112 atoms): 229 s on 60 vCPUs (AMD EPYC)."]}